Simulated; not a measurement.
{"formula": "K4AgBr6", "space_group": "P4/mnc", "property": "magnetic ground state among collinear orders", "method": {"name": "r²SCAN+rVV10", "program": "dft", "known_error": "On insulators without a U in our tests, it told rightly whether a magnet has a net moment or is an antiferromagnet in 124 of 135, missed measured ordered moments by 0.4 μB on average, and gave an order to 9 of 22 that really have none. Its competing phases and elements may have used any of our builds. Put on one zero, their energies agreed within 0.13 meV per atom in nine of ten, but about one magnetic run in fifty ended in another state."}, "notes": ["The moments are spins alone, and a site's is that within a sphere whose radius is about 0.4 of its atom's shortest bond.", "A label such as Br1 counts that element's sites, in the structure's order."], "caution": "Some of these results are doubtful; see the notes after them.", "values": {"magnetic_order": "antiferromagnetic", "kind_of_order_is_decided_in_this_method": true, "net_moment_μB_per_formula_unit": 0.0, "site_moments_μB": {"Ag": [0.18, -0.18], "Br1": [0.08, -0.08], "Br2": [0.04, -0.04]}, "list_of_orders": [{"order": "the ground state's order (spins opposed in half of the Ag–Ag pairs at 7.55 Å)", "energy_meV_per_magnetic_atom": -26}, {"order": "parallel spins (0.1 μB on Ag)", "energy_meV_per_magnetic_atom": -11.9}, {"order": "no moments", "energy_meV_per_magnetic_atom": 0}]}, "structure": {"cell": {"a": 8.781, "c": 8.586}, "sites": [["K", "8g", 0.157, 0.657, 0.25], ["Ag", "2a", 0, 0, 0], ["Br", "4e", 0, 0, 0.303], ["Br", "8h", 0.1161, 0.3129, 0]], "relaxed_in": "r²SCAN+rVV10", "starting_structure": "a calculated one from the Alexandria database"}, "ground_state": {"method": "r²SCAN+rVV10", "program": "dft", "energy_above_hull_meV_per_atom": 17}, "notes_on_the_results": {"notes": ["By their coarse meshes of k-points, the list's energies can be several meV off.", "Spins are opposed in half of the Ag–Ag pairs at 7.55 Å and in all at 8.59 Å. The spins form alternating (101) layers, 6.1 Å apart.", "This is the lowest state found from five collinear starts. The list's distances and energies, per Ag, are from rougher runs with fewer k-points, on the structure relaxed from parallel spins. With the full k-points, and relaxed only where that promised a gain, this state lies 12.7 meV per Ag below the state without moments. Relaxing this order promised next to no gain, so its structure is the one to which the parallel start relaxed.", "In r²SCAN+rVV10, a gap as narrow as this crystal's is often half the real one, or less."]}}